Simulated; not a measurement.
{"series": "Ni in place of Co at the dislocations of Co", "what_changes": "the dislocation", "about": "These values are gathered from the members' own records, and the series may have further members that aren't given here. A pair of members is compared in the methods that have both. The methods disagree on it if two put it in opposite orders, each by more than any stated margin, and it's otherwise too close to tell if one is within that margin. Signs are counted likewise. A percentage is null where the mean size is within the margin. Agreement between methods doesn't show that they're right.", "quantities": [{"quantity": "the binding energy at the best place found, in eV (positive for attraction)", "methods_and_checks": ["Plane-wave PAW DFT, on periodic arrays of dislocations 1 to 4 nm apart. PBEsol relaxed the structures, or RPBE those of Fe, Co and Ni, and the other methods are single points. This kind of calculation narrowly missed its check against measurements. r²SCAN gave 9 of 13 bindings within a factor of 1.5 (median error 18%), while H in Al, N in Fe, O in Ta and Ag in Al were 36 to 70% too weak. Differences between like cases had 13 of 16 signs right, but a median error of 53%, where 50% was allowed. That covers only the hosts Al, Fe, Ni, Cu, Ag, Ta and W."], "members": [{"member": "basal ⟨a⟩ edge dislocation", "note": "Its record lists doubts.", "RPBE": 0.0, "r²SCAN": -0.01}, {"member": "prismatic ⟨a⟩ edge dislocation", "note": "Its record lists doubts.", "RPBE": 0.04, "r²SCAN": -0.03}], "agreement": {"margin": 0.03, "r²SCAN against RPBE": {"on_each_member's_sign": {"agree": 0, "disagree": 0, "too_close_to_tell": 2}, "on_each_pair's_order": {"agree": 0, "disagree": 0, "too_close_to_tell": 1}, "mean_difference": -0.04, "mean_absolute_difference_as_percent_of_the_mean_size": null, "mean_absolute_difference_in_changes_between_members_as_percent_of_their_mean_size": 150.0}}}]}